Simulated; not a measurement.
{"material": "amorphous SiO₂/largely crystalline HfO₂ with an oxide layer of 50% B and 50% Ba, at 10.9×10¹⁴ cations/cm²", "family": "thinner and thicker dipole layers between amorphous silica and largely crystalline hafnia", "design": {"dopant": "B", "codopant": "Ba", "share": 50, "cations": 12}, "added_cations_1e14_per_cm2": {"B": 5.44, "Ba": 5.44}, "method": "Learned potentials made this structure. NEP89 quenched the two films, and PET-MAD relaxed them, and then, with every mass set to 25 u, melted the middle of the stack at 5000 K, held it at 3200 K for 4.5 ps, cooled it to 1400 K in 9 ps and then to 100 K, and relaxed it. r²SCAN at 500 eV (PAW, Γ point, dipole correction) then relaxed it for up to 12 steps, towards 0.12 eV/Å. Atoms tagged 0 stayed where the potentials put them, and those tagged 2 moved as one body. The undoped stacks' and crystalline oxides' values were calculated beforehand in the DFT code, with the same PAW files. A threshold shift is the vacuum step of a blank, which is the same stack with a layer of HfO₂, less this stack's. The blank's layer has as many cations as this one. What HSE06 adds to the blank is taken from a blank with eight. No cell was tested for whether bonds still join the silica to the hafnia.", "check_against_measurements": "At this dose the method failed its check. With La, Al and Y, mean shifts from the blank were 0.37 V off, where predicting no shift gives 0.29, though the three came out in the measured order. From the stack with no layer, which wasn't the check's zero, they were 0.20 V off. The measured values were interpolated or scaled from other doses, and the other elements and quantities are unchecked at this one. No measured shift was compared for B. No measured shift was compared for Ba.", "limits": "There is no silicon channel, gate metal or fixed charge, and the layer was put at the interface by hand. The potentials have no explicit long-range electrostatics. PET-MAD's energies favour large dipoles more than r²SCAN's do, so it probably exaggerates differences between layers. The slab's free faces can set its gap. The melt's height is fixed by an assumed volume for each oxide, which the added thickness mostly repeats.", "note": "This is one small glass. Its step scatters from glass to glass by 0.6 to 1.2 V, depending on the layer, so only the mean of many is a prediction. A state's shares are as the DFT code divides it among the atoms, and another division would give other shares.", "zero_of_the_shifts": "The blank only adds HfO₂ to HfO₂, which should shift nothing, yet its vacuum step lies 0.41 ± 0.05 V from that of the stack with no layer, for an unknown cause. So the zero of these shifts is unsure by about that much, and those from the blank were mostly more negative than the measured ones.", "threshold_shift_of_all_cells_V": {"mean": -1.171, "standard_error": 0.091, "cells": 126, "mean_from_the_stack_with_no_layer": -0.758}, "r2SCAN": {"vacuum_step_hafnia_less_silica_eV": -3.079, "slab_gap_eV": 2.407, "highest_filled_state_shares": {"O": 0.94, "Si": 0.04, "Hf": 0.0, "B": 0.0, "Ba": 0.02}, "lowest_empty_state_shares": {"O": 0.4, "Si": 0.0, "Hf": 0.6, "B": 0.0, "Ba": 0.0}, "threshold_shift_V": 0.757, "largest_force_left_eV_per_angstrom": 0.564, "dopants": {"B": {"effective_coordination_number": 3.13, "oxygen_bond_angstrom": 1.395, "share_of_its_oxygens_on_Si": 0.29, "share_of_its_oxygens_on_Hf": 0.53}, "Ba": {"effective_coordination_number": 4.91, "oxygen_bond_angstrom": 2.669, "share_of_its_oxygens_on_Si": 0.5, "share_of_its_oxygens_on_Hf": 0.42}}, "Si_O_Si_bridges": 42, "oxygens_on_one_Si": 12, "O_O_bonds": 0}, "structure_from_the_learned_potentials": {"cell_angstrom": [10.5, 10.5, 31.0], "elements": "O O O O O Si Si O Si Si Si Si O O O O O O Si O O O Si O Si Si O Si Si O O O O O O Si O O O O Si O O O O Si Si Si O O O Si Si Si O O O O O O O Si O O O Si O O Si Si O O Hf Hf O Hf Hf O Hf O O O O O Hf O O O O Hf O O Hf Hf Hf Hf Hf O Hf O O Hf Hf O O O O O O O O Hf O O Hf O Hf O O O O O Hf O O Hf O O O O O Hf O O O O Hf O Hf O O O Hf O B Ba Ba O O O B O Ba O B B O O O O Ba O O B O Ba B Ba O O O", "tags": "111000101010110100111100010011000101110011101011010100111101110001110000212121122211121111122121111122212111222222222221211111122122211121121222111111111111111111111111111", "positions_angstrom": [[7.394, 0.654, 10.182], [9.987, 7.348, 10.558], [10.048, 10.373, 15.978], [3.056, 2.138, 5.58], [9.836, 2.84, 7.873], [6.588, 8.017, 8.829], [9.272, 8.96, 16.391], [6.633, 6.939, 7.625], [3.233, 6.832, 10.272], [5.746, 5.693, 7.137], [5.957, 4.108, 13.962], [9.728, 3.36, 6.318], [9.307, 9.8, 10.739], [2.455, 0.841, 13.333], [7.892, 8.933, 8.675], [1.339, 9.353, 10.87], [4.562, 0.267, 6.747], [6.863, 2.815, 7.813], [9.375, 7.517, 13.502], [4.142, 5.853, 11.264], [6.067, 3.834, 12.355], [6.536, 7.491, 10.402], [1.737, 2.535, 6.414], [1.404, 1.349, 7.49], [3.181, 6.99, 6.993], [0.287, 5.918, 10.372], [0.522, 5.616, 8.822], [4.098, 9.515, 7.614], [7.255, 0.495, 11.825], [5.39, 7.402, 12.912], [2.936, 9.624, 8.765], [5.341, 8.984, 8.503], [10.031, 4.957, 6.443], [7.992, 7.201, 12.738], [1.696, 6.51, 6.592], [10.404, 8.757, 11.186], [3.646, 8.306, 10.853], [4.759, 1.581, 17.635], [3.284, 7.019, 8.627], [5.412, 4.876, 8.499], [2.834, 9.634, 10.37], [0.557, 1.661, 9.945], [5.516, 2.753, 14.715], [1.871, 3.975, 7.182], [4.645, 5.166, 13.981], [6.883, 3.196, 6.218], [6.682, 7.874, 11.992], [4.2, 6.264, 12.85], [3.531, 8.483, 6.491], [4.379, 9.736, 17.372], [0.426, 2.668, 5.458], [1.383, 5.803, 14.019], [5.512, 3.273, 8.613], [0.095, 1.511, 8.445], [10.148, 4.741, 11.154], [6.889, 9.444, 12.202], [1.793, 6.392, 10.804], [10.023, 8.046, 17.481], [6.562, 4.777, 6.088], [3.373, 0.449, 11.116], [8.371, 1.132, 12.772], [8.489, 10.226, 9.418], [9.449, 0.382, 8.347], [4.343, 6.039, 6.413], [8.344, 2.953, 5.61], [5.242, 2.622, 11.682], [5.406, 2.807, 10.112], [1.306, 6.36, 15.583], [0.892, 5.282, 7.283], [4.426, 1.811, 6.371], [4.299, 2.592, 7.794], [5.72, 2.302, 5.523], [7.442, 1.753, 25.112], [0.215, 3.87, 21.166], [2.189, 0.61, 25.532], [9.684, 6.83, 19.065], [3.942, 1.76, 25.112], [4.388, 7.367, 17.782], [9.342, 0.47, 20.055], [2.186, 5.863, 25.54], [0.439, 3.013, 23.533], [9.189, 8.303, 25.481], [3.578, 6.213, 20.615], [6.104, 7.132, 21.068], [3.987, 4.189, 21.12], [5.694, 0.609, 25.535], [10.287, 4.827, 19.496], [4.731, 4.479, 17.206], [3.154, 3.723, 19.382], [6.787, 2.388, 21.495], [10.312, 2.262, 20.057], [0.437, 5.538, 23.725], [3.937, 7.013, 25.109], [9.293, 3.658, 18.04], [9.19, 9.671, 24.003], [7.274, 5.477, 20.649], [7.405, 8.738, 21.29], [5.912, 4.368, 21.956], [5.781, 3.241, 18.435], [0.56, 10.001, 19.95], [9.187, 5.861, 25.542], [0.439, 1.756, 25.112], [5.691, 9.674, 24.007], [5.604, 9.471, 21.886], [5.689, 5.865, 25.539], [8.67, 7.037, 20.876], [8.66, 0.548, 18.249], [2.083, 4.208, 21.876], [7.442, 0.288, 23.714], [5.689, 3.052, 25.487], [9.19, 3.048, 25.495], [2.188, 9.677, 24.003], [2.186, 8.304, 25.475], [0.438, 8.264, 23.522], [7.44, 7.01, 25.112], [0.438, 0.291, 23.717], [9.189, 4.42, 24.02], [7.449, 3.011, 23.533], [5.686, 8.306, 25.481], [1.602, 0.803, 16.743], [3.94, 8.265, 23.523], [1.583, 4.254, 13.921], [3.626, 5.566, 18.497], [0.798, 7.157, 20.175], [10.144, 2.198, 16.872], [0.61, 8.612, 21.384], [7.463, 3.352, 17.343], [7.444, 8.26, 23.525], [3.938, 5.538, 23.726], [5.05, 2.35, 20.536], [3.943, 0.291, 23.719], [5.689, 4.426, 24.017], [2.191, 3.051, 25.487], [8.98, 4.416, 21.893], [7.59, 0.672, 21.052], [5.481, 4.94, 19.568], [0.438, 7.012, 25.109], [7.997, 5.715, 18.711], [4.179, 8.041, 21.355], [9.188, 0.604, 25.533], [2.425, 9.214, 21.851], [7.441, 5.537, 23.725], [2.186, 4.424, 24.016], [3.941, 3.013, 23.53], [0.286, 0.988, 16.608], [2.625, 0.958, 19.266], [7.747, 1.679, 15.179], [10.279, 8.723, 12.842], [2.697, 6.735, 13.445], [7.751, 9.269, 16.905], [4.269, 8.631, 18.249], [9.291, 9.53, 21.849], [1.926, 9.322, 14.639], [9.062, 8.064, 15.029], [0.891, 5.68, 16.713], [3.147, 1.223, 12.239], [10.418, 6.296, 13.489], [7.259, 4.72, 14.629], [7.528, 3.332, 19.929], [3.687, 2.518, 12.201], [3.121, 2.822, 15.31], [10.116, 5.141, 16.892], [5.844, 1.217, 12.17], [5.211, 0.296, 17.766], [1.822, 5.568, 17.689], [6.738, 6.354, 16.332], [7.672, 9.969, 18.22], [0.064, 2.588, 12.082], [3.98, 8.941, 19.549], [6.37, 0.063, 18.396], [8.04, 9.066, 19.357]]}, "structure_after_r2SCAN": {"cell_angstrom": [10.5, 10.5, 31.0], "elements": "O O O O O Si Si O Si Si Si Si O O O O O O Si O O O Si O Si Si O Si Si O O O O O O Si O O O O Si O O O O Si Si Si O O O Si Si Si O O O O O O O Si O O O Si O O Si Si O O Hf Hf O Hf Hf O Hf O O O O O Hf O O O O Hf O O Hf Hf Hf Hf Hf O Hf O O Hf Hf O O O O O O O O Hf O O Hf O Hf O O O O O Hf O O Hf O O O O O Hf O O O O Hf O Hf O O O Hf O B Ba Ba O O O B O Ba O B B O O O O Ba O O B O Ba B Ba O O O", "tags": "111000101010110100111100010011000101110011101011010100111101110001110000212121122211121111122121111122212111222222222221211111122122211121121222111111111111111111111111111", "positions_angstrom": [[7.351, 0.611, 10.157], [10.048, 7.457, 10.442], [10.382, 10.129, 15.912], [3.056, 2.138, 5.58], [9.836, 2.84, 7.873], [6.588, 8.017, 8.829], [9.437, 8.871, 16.416], [6.633, 6.939, 7.625], [3.246, 6.842, 10.258], [5.746, 5.693, 7.137], [6.08, 4.079, 13.891], [9.728, 3.36, 6.318], [9.322, 9.861, 10.729], [2.362, 0.953, 13.194], [7.892, 8.933, 8.675], [1.388, 9.412, 11.011], [4.562, 0.267, 6.747], [6.863, 2.815, 7.813], [9.409, 7.497, 13.541], [4.191, 5.843, 11.18], [6.217, 3.77, 12.29], [6.576, 7.462, 10.388], [1.737, 2.535, 6.414], [1.404, 1.349, 7.49], [3.181, 6.99, 6.993], [0.291, 5.989, 10.354], [0.522, 5.616, 8.822], [4.098, 9.515, 7.614], [7.274, 0.431, 11.792], [5.469, 7.335, 12.876], [2.936, 9.624, 8.765], [5.341, 8.984, 8.503], [10.031, 4.957, 6.443], [8.086, 7.138, 12.701], [1.696, 6.51, 6.592], [10.415, 8.819, 11.173], [3.652, 8.32, 10.858], [4.668, 1.454, 17.483], [3.284, 7.019, 8.627], [5.412, 4.876, 8.499], [2.855, 9.66, 10.365], [0.575, 1.653, 9.94], [5.649, 2.736, 14.663], [1.871, 3.975, 7.182], [4.707, 5.064, 13.862], [6.883, 3.196, 6.218], [6.762, 7.81, 11.972], [4.292, 6.197, 12.771], [3.531, 8.483, 6.491], [5.019, 9.57, 17.297], [0.426, 2.668, 5.458], [1.542, 5.676, 13.886], [5.512, 3.273, 8.613], [0.095, 1.511, 8.445], [10.096, 4.931, 11.242], [6.937, 9.384, 12.218], [1.806, 6.422, 10.811], [10.063, 7.794, 17.444], [6.562, 4.777, 6.088], [3.43, 0.481, 11.071], [8.406, 1.062, 12.721], [8.482, 10.228, 9.397], [9.449, 0.382, 8.347], [4.343, 6.039, 6.413], [8.344, 2.953, 5.61], [5.329, 2.58, 11.662], [5.445, 2.749, 10.093], [1.816, 5.823, 15.533], [0.892, 5.282, 7.283], [4.426, 1.811, 6.371], [4.299, 2.592, 7.794], [5.72, 2.302, 5.523], [7.734, 1.544, 24.982], [0.567, 3.596, 21.093], [2.481, 0.401, 25.402], [10.287, 6.214, 18.75], [4.233, 1.551, 24.982], [4.644, 7.25, 17.701], [9.778, 0.249, 20.16], [2.478, 5.654, 25.41], [0.73, 2.804, 23.403], [9.481, 8.094, 25.351], [3.889, 6.075, 20.482], [6.39, 6.97, 20.833], [4.299, 4.056, 20.993], [5.986, 0.4, 25.405], [10.536, 4.098, 19.253], [4.727, 4.35, 17.062], [3.436, 3.628, 19.272], [7.24, 2.44, 21.312], [11.08, 1.725, 20.523], [0.728, 5.329, 23.595], [4.228, 6.804, 24.979], [9.234, 3.307, 17.802], [9.481, 9.462, 23.873], [7.553, 5.349, 20.297], [7.708, 8.493, 21.115], [6.24, 4.312, 21.786], [5.853, 3.042, 18.265], [0.746, 9.422, 19.735], [9.478, 5.652, 25.412], [0.73, 1.547, 24.982], [5.982, 9.465, 23.876], [5.932, 9.286, 21.754], [5.98, 5.656, 25.409], [8.935, 6.894, 20.41], [9.041, 0.859, 18.41], [2.427, 4.027, 21.781], [7.733, 0.079, 23.584], [5.98, 2.842, 25.356], [9.482, 2.839, 25.365], [2.48, 9.468, 23.873], [2.478, 8.095, 25.345], [0.73, 8.055, 23.392], [7.731, 6.801, 24.982], [0.73, 0.082, 23.587], [9.48, 4.211, 23.89], [7.74, 2.802, 23.403], [5.977, 8.097, 25.351], [1.729, 0.881, 16.724], [4.232, 8.056, 23.393], [1.642, 4.165, 13.508], [3.798, 5.475, 18.38], [0.981, 6.418, 20.381], [10.128, 2.039, 16.404], [0.838, 8.136, 21.238], [7.425, 3.2, 17.031], [7.736, 8.051, 23.395], [4.23, 5.328, 23.596], [5.424, 2.294, 20.377], [4.234, 0.082, 23.589], [5.981, 4.216, 23.887], [2.483, 2.842, 25.357], [9.216, 4.102, 21.71], [8.237, 0.833, 21.246], [5.782, 4.861, 19.276], [0.729, 6.803, 24.979], [8.428, 5.386, 18.413], [4.47, 7.903, 21.219], [9.48, 0.396, 25.403], [2.637, 8.876, 21.694], [7.733, 5.328, 23.595], [2.478, 4.215, 23.886], [4.233, 2.804, 23.4], [0.429, 0.9, 16.419], [2.749, 0.714, 19.175], [7.669, 1.29, 15.063], [10.237, 8.721, 12.824], [2.799, 6.688, 13.359], [8.067, 9.569, 16.979], [4.668, 8.525, 18.162], [9.59, 9.207, 21.737], [2.011, 9.264, 14.15], [8.981, 8.05, 15.048], [1.142, 5.462, 16.651], [3.146, 1.298, 12.149], [10.586, 6.409, 13.724], [7.342, 4.81, 14.498], [7.821, 3.223, 19.587], [3.775, 2.542, 12.179], [3.166, 2.815, 15.086], [10.391, 4.929, 16.801], [5.878, 1.16, 12.187], [5.458, 0.348, 17.64], [1.794, 5.788, 17.86], [6.924, 6.23, 16.33], [7.952, 10.35, 18.23], [-0.065, 2.668, 12.006], [4.288, 8.862, 19.436], [6.704, 0.64, 18.154], [8.018, 9.447, 19.388]]}, "run_times": ["melt and quench of 2 cells with the learned potential PET-MAD, 64 runs (171 atoms): 2,115 to 7,243 s each on 4 vCPUs (AMD EPYC, Intel Xeon).", "r²SCAN relaxation, 126 runs (171 atoms): 145 to 894 s each on 16 vCPUs (AMD EPYC, Intel Xeon).", "HSE06 single point, 4 runs (171 atoms): 556 to 896 s each on 16 vCPUs (AMD EPYC, Intel Xeon)."]}